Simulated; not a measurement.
{"material": "amorphous SiO₂/largely crystalline HfO₂ with an oxide layer of 75% Ge and 25% Zr", "family": "dipole layers between amorphous silica and largely crystalline hafnia", "design": {"dopant": "Zr", "codopant": "Ge", "share": 75}, "added_cations_1e14_per_cm2": {"Ge": 5.44, "Zr": 1.81}, "method": "Learned potentials made this structure. NEP89 quenched the two films, and PET-MAD relaxed them, and then, with every mass set to 25 u, melted the middle of the stack at 5000 K, held it at 3200 K for 4.5 ps, cooled it to 1400 K in 9 ps and then to 100 K, and relaxed it. r²SCAN at 500 eV (PAW, Γ point, dipole correction) then relaxed it for up to 12 steps, towards 0.12 eV/Å. Atoms tagged 0 stayed where the potentials put them, and those tagged 2 moved as one body. The undoped stacks' and crystalline oxides' values were calculated beforehand in the DFT code, with the same PAW files. A threshold shift is the vacuum step of a blank, which is the same stack with a layer of HfO₂, less this stack's.", "check_against_measurements": "This method missed its check: for six elements, differences between mean shifts were 0.32 V off, where 0.25 was allowed and predicting no change gives 0.44. That supports a large change's direction, and not its size. The other quantities are unchecked. No measured shift was compared for Ge. No measured shift was compared for Zr.", "limits": "There is no silicon channel, gate metal or fixed charge, and the layer was put at the interface by hand. The potentials have no explicit long-range electrostatics. PET-MAD's energies favour large dipoles more than r²SCAN's do, so it probably exaggerates differences between layers. The slab's free faces can set its gap. The melt's height is fixed by an assumed volume for each oxide, which the added thickness mostly repeats.", "note": "This is one small glass. Its step scatters from glass to glass by 0.6 to 1.2 V, depending on the layer, so only the mean of many is a prediction. A state's shares are as the DFT code divides it among the atoms, and another division would give other shares.", "zero_of_the_shifts": "The blank only adds HfO₂ to HfO₂, which should shift nothing, yet its vacuum step lies 0.26 ± 0.05 V from that of the stack with no layer, for an unknown cause. So the zero of these shifts is unsure by about that much, and those from the blank were mostly more negative than the measured ones. This layer's mean shift is negative from the blank and positive from the stack with no layer, so the calculation doesn't show which way it moves a threshold.", "threshold_shift_of_all_cells_V": {"mean": -0.076, "standard_error": 0.07, "cells": 124, "mean_from_the_stack_with_no_layer": 0.179}, "r2SCAN": {"vacuum_step_hafnia_less_silica_eV": -2.135, "slab_gap_eV": 3.598, "highest_filled_state_shares": {"O": 0.95, "Si": 0.03, "Hf": 0.0, "Zr": 0.0, "Ge": 0.01}, "lowest_empty_state_shares": {"O": 0.53, "Si": 0.0, "Hf": 0.16, "Zr": 0.02, "Ge": 0.3}, "threshold_shift_V": 0.783, "largest_force_left_eV_per_angstrom": 0.153, "dopants": {"Ge": {"effective_coordination_number": 4.1, "oxygen_bond_angstrom": 1.766, "share_of_its_oxygens_on_Si": 0.22, "share_of_its_oxygens_on_Hf": 0.7}, "Zr": {"effective_coordination_number": 5.17, "oxygen_bond_angstrom": 2.067, "share_of_its_oxygens_on_Si": 0.18, "share_of_its_oxygens_on_Hf": 0.73}}, "Si_O_Si_bridges": 43, "oxygens_on_one_Si": 10, "O_O_bonds": 0}, "structure_from_the_learned_potentials": {"cell_angstrom": [10.5, 10.5, 29.0], "elements": "O O O O Si O O Si O Si O Si O O O O O Si Si O O Si Si Si O Si O O O Si O O O Si Si O O O Si O Si O O Si O Si O O Si O O O O O Si O O O O O O Si O Si Si O O O Si O O Si O O Hf O O O O O Hf O Hf Hf O O O Hf Hf O Hf Hf O O Hf Hf O O O O O O O O O Hf O O Hf Hf O O O O O O O Hf O O O Hf Hf Hf O Hf Hf O O O Hf O O O Hf O O O Hf O Hf O Hf O O O Zr Ge O Ge O O O Zr Ge O O O Ge O O Ge O O O Ge O O", "tags": "111010101100111010101010011111110101000001110000000000011001110011110001112212122212112122222111111122121221212212112121112111222212211221112122111111111111111111111111", "positions_angstrom": [[2.659, 5.742, 11.347], [7.869, 8.144, 9.737], [9.837, 2.446, 11.946], [5.884, 2.443, 5.442], [0.754, 1.904, 11.4], [0.564, 1.267, 5.357], [6.6, 0.995, 12.544], [8.22, 1.629, 8.242], [8.882, 5.884, 8.921], [3.86, 5.298, 10.387], [4.979, 0.571, 7.208], [3.121, 4.092, 7.625], [7.416, 7.828, 12.28], [0.639, 9.235, 9.705], [9.693, 6.515, 18.839], [8.508, 2.124, 5.203], [9.366, 9.394, 11.556], [9.2, 8.319, 5.819], [1.48, 8.081, 8.941], [8.0, 7.351, 5.213], [5.743, 0.675, 9.954], [5.835, 0.018, 8.461], [8.551, 8.036, 11.227], [1.862, 1.843, 8.719], [3.276, 1.653, 5.573], [4.43, 7.753, 9.008], [8.436, 2.252, 9.728], [3.237, 4.962, 8.951], [10.202, 4.318, 10.333], [9.927, 6.232, 14.513], [7.805, 4.182, 11.507], [0.896, 6.599, 9.318], [7.012, 6.582, 7.49], [10.1, 5.876, 9.958], [3.934, 6.487, 6.112], [2.984, 8.261, 9.53], [9.583, 1.3, 7.439], [5.411, 6.386, 5.418], [4.66, 1.943, 6.392], [0.157, 7.94, 5.17], [6.974, 6.236, 5.889], [0.986, 0.402, 11.877], [3.207, 1.952, 9.598], [8.992, 3.305, 10.841], [1.915, 0.639, 7.628], [9.534, 1.0, 5.836], [1.792, 3.168, 7.757], [2.84, 7.321, 5.253], [8.152, 7.243, 8.451], [7.395, 0.229, 8.054], [2.162, 9.77, 5.367], [4.149, 7.168, 7.554], [7.429, 4.682, 5.571], [3.195, 5.057, 6.337], [1.643, 8.293, 5.75], [4.151, 1.291, 11.86], [4.883, 6.57, 10.09], [9.048, 9.944, 5.568], [7.467, 2.858, 7.484], [0.978, 5.857, 14.133], [4.408, 3.88, 11.008], [5.449, 0.377, 11.541], [4.41, 3.12, 7.481], [1.981, 0.748, 5.982], [3.499, 2.522, 11.094], [0.653, 1.789, 9.768], [5.462, 8.961, 8.738], [2.05, 2.806, 11.811], [7.337, 3.072, 5.876], [9.196, 7.953, 7.422], [1.437, 8.235, 7.347], [0.462, 9.504, 11.307], [0.8, 0.537, 19.595], [0.626, 8.577, 20.205], [2.306, 0.573, 23.402], [0.553, 6.971, 23.826], [10.227, 6.211, 16.173], [2.309, 9.82, 21.818], [8.899, 1.082, 18.925], [5.806, 9.827, 21.814], [9.305, 0.574, 23.4], [5.806, 7.3, 22.015], [9.52, 9.748, 19.643], [5.806, 0.577, 23.398], [8.069, 7.738, 16.491], [2.395, 3.827, 15.634], [5.806, 2.05, 22.008], [5.572, 10.191, 16.233], [7.557, 8.414, 22.298], [7.556, 4.531, 23.771], [5.805, 5.826, 23.403], [0.557, 3.159, 22.3], [4.057, 4.53, 23.774], [0.446, 3.67, 20.115], [5.712, 9.639, 19.622], [0.591, 10.18, 15.846], [7.331, 5.85, 19.69], [4.01, 5.695, 19.341], [1.44, 8.324, 15.453], [3.81, 7.191, 13.573], [0.556, 4.529, 23.771], [9.306, 7.295, 22.005], [7.214, 3.32, 14.127], [7.559, 6.974, 23.825], [7.638, 8.998, 20.052], [7.557, 3.163, 22.297], [2.306, 7.292, 22.012], [10.06, 9.042, 17.709], [4.055, 8.412, 22.302], [9.039, 4.87, 19.705], [7.556, 9.781, 23.773], [0.554, 9.779, 23.768], [7.531, 3.277, 20.238], [2.306, 2.042, 22.01], [3.958, 0.456, 19.63], [4.059, 8.527, 20.186], [4.054, 6.972, 23.83], [5.694, 4.813, 19.728], [9.307, 2.045, 22.01], [6.178, 5.858, 13.363], [4.172, 3.304, 20.223], [2.431, 4.497, 19.614], [4.055, 3.163, 22.3], [1.846, 5.576, 16.21], [5.683, 9.024, 17.774], [2.36, 9.596, 19.642], [2.305, 5.823, 23.403], [5.805, 4.578, 21.816], [4.055, 1.722, 23.826], [4.057, 9.78, 23.775], [2.982, 1.994, 15.277], [7.555, 1.724, 23.823], [9.303, 9.823, 21.815], [2.487, 9.341, 17.643], [4.352, 2.049, 18.572], [9.307, 4.572, 21.814], [0.556, 1.72, 23.829], [0.689, 1.418, 16.821], [2.133, 6.867, 12.808], [9.449, 7.705, 14.087], [9.306, 5.825, 23.397], [1.478, 5.27, 18.077], [0.557, 8.408, 22.297], [2.308, 4.571, 21.819], [2.422, 2.771, 18.488], [9.277, 10.15, 15.121], [5.66, 7.862, 13.201], [7.441, 4.726, 13.153], [4.574, 2.248, 14.226], [6.284, 1.893, 14.035], [8.943, 3.45, 18.178], [9.632, 6.786, 11.236], [4.136, 1.187, 16.74], [0.297, 2.172, 18.556], [7.54, 2.32, 18.714], [6.634, 8.95, 14.715], [5.997, 3.4, 18.223], [6.291, 0.993, 18.685], [3.015, 8.392, 16.234], [6.77, 1.059, 15.494], [8.974, 5.132, 13.929], [9.518, 7.38, 17.392], [1.795, 0.606, 14.613], [3.415, 6.728, 16.468], [4.132, 9.299, 15.253], [8.338, 8.711, 15.014], [5.158, 9.343, 11.913], [1.315, 8.439, 12.131]]}, "structure_after_r2SCAN": {"cell_angstrom": [10.5, 10.5, 29.0], "elements": "O O O O Si O O Si O Si O Si O O O O O Si Si O O Si Si Si O Si O O O Si O O O Si Si O O O Si O Si O O Si O Si O O Si O O O O O Si O O O O O O Si O Si Si O O O Si O O Si O O Hf O O O O O Hf O Hf Hf O O O Hf Hf O Hf Hf O O Hf Hf O O O O O O O O O Hf O O Hf Hf O O O O O O O Hf O O O Hf Hf Hf O Hf Hf O O O Hf O O O Hf O O O Hf O Hf O Hf O O O Zr Ge O Ge O O O Zr Ge O O O Ge O O Ge O O O Ge O O", "tags": "111010101100111010101010011111110101000001110000000000011001110011110001112212122212112122222111111122121221212212112121112111222212211221112122111111111111111111111111", "positions_angstrom": [[2.666, 5.764, 11.371], [7.914, 8.158, 9.747], [9.896, 2.324, 11.96], [5.884, 2.443, 5.442], [0.823, 1.824, 11.402], [0.564, 1.267, 5.357], [6.655, 0.892, 12.58], [8.22, 1.629, 8.242], [8.86, 5.876, 8.938], [3.848, 5.315, 10.38], [4.979, 0.571, 7.208], [3.121, 4.092, 7.625], [7.437, 7.972, 12.307], [0.677, 9.166, 9.768], [10.129, 6.164, 19.078], [8.508, 2.124, 5.203], [9.455, 9.377, 11.622], [9.2, 8.319, 5.819], [1.482, 8.034, 8.941], [8.0, 7.351, 5.213], [5.743, 0.614, 9.984], [5.835, 0.018, 8.461], [8.583, 8.067, 11.246], [1.862, 1.843, 8.719], [3.276, 1.653, 5.573], [4.44, 7.749, 9.003], [8.437, 2.229, 9.742], [3.21, 4.966, 8.955], [10.15, 4.303, 10.41], [9.974, 5.823, 14.745], [7.827, 3.976, 11.699], [0.868, 6.564, 9.329], [7.012, 6.582, 7.49], [10.066, 5.854, 9.989], [3.934, 6.487, 6.112], [2.988, 8.225, 9.527], [9.583, 1.3, 7.439], [5.411, 6.386, 5.418], [4.66, 1.943, 6.392], [0.157, 7.94, 5.17], [6.974, 6.236, 5.889], [1.15, 0.33, 11.866], [3.218, 1.935, 9.6], [9.015, 3.21, 10.907], [1.915, 0.639, 7.628], [9.534, 1.0, 5.836], [1.792, 3.168, 7.757], [2.84, 7.321, 5.253], [8.152, 7.243, 8.451], [7.395, 0.229, 8.054], [2.162, 9.77, 5.367], [4.149, 7.168, 7.554], [7.429, 4.682, 5.571], [3.195, 5.057, 6.337], [1.643, 8.293, 5.75], [4.256, 1.389, 11.898], [4.895, 6.566, 10.087], [9.048, 9.944, 5.568], [7.467, 2.858, 7.484], [1.03, 5.597, 14.286], [4.414, 3.911, 10.998], [5.457, 0.341, 11.579], [4.41, 3.12, 7.481], [1.981, 0.748, 5.982], [3.529, 2.538, 11.08], [0.664, 1.755, 9.774], [5.471, 8.951, 8.723], [2.072, 2.795, 11.787], [7.337, 3.072, 5.876], [9.196, 7.953, 7.422], [1.437, 8.235, 7.347], [0.553, 9.424, 11.373], [1.25, 0.177, 19.945], [1.068, 8.228, 20.566], [2.798, 0.266, 23.766], [1.046, 6.665, 24.19], [10.354, 5.793, 16.408], [2.802, 9.513, 22.181], [9.38, 0.736, 19.217], [6.299, 9.52, 22.178], [9.798, 0.268, 23.764], [6.299, 6.994, 22.379], [9.977, 9.392, 19.986], [6.298, 0.27, 23.762], [8.215, 7.298, 16.852], [2.463, 3.327, 15.806], [6.298, 1.744, 22.372], [5.676, 9.955, 16.34], [8.05, 8.107, 22.662], [8.049, 4.225, 24.135], [6.298, 5.52, 23.766], [1.05, 2.853, 22.664], [4.55, 4.224, 24.138], [0.939, 3.33, 20.478], [6.19, 9.328, 19.944], [0.545, 9.899, 16.057], [7.827, 5.518, 20.067], [4.507, 5.342, 19.598], [1.431, 8.13, 15.856], [3.826, 7.14, 13.591], [1.049, 4.223, 24.135], [9.799, 6.988, 22.369], [6.69, 3.249, 14.252], [8.052, 6.667, 24.188], [8.098, 8.654, 20.409], [8.05, 2.857, 22.661], [2.799, 6.986, 22.375], [10.265, 8.694, 18.021], [4.548, 8.105, 22.665], [9.551, 4.547, 20.056], [8.049, 9.475, 24.136], [1.047, 9.472, 24.132], [8.064, 2.999, 20.612], [2.799, 1.736, 22.374], [4.367, 0.094, 19.934], [4.574, 8.191, 20.556], [4.547, 6.666, 24.194], [6.194, 4.476, 20.064], [9.8, 1.739, 22.374], [6.381, 5.846, 13.412], [4.65, 2.998, 20.57], [2.912, 4.188, 19.92], [4.548, 2.856, 22.663], [1.927, 5.065, 16.411], [6.159, 9.081, 17.991], [2.839, 9.201, 20.009], [2.798, 5.516, 23.767], [6.298, 4.272, 22.18], [4.548, 1.416, 24.19], [4.55, 9.474, 24.139], [2.97, 1.442, 15.68], [8.048, 1.417, 24.187], [9.796, 9.516, 22.178], [2.915, 8.614, 18.141], [4.839, 1.7, 18.942], [9.8, 4.266, 22.177], [1.049, 1.414, 24.193], [1.28, 0.917, 17.206], [2.121, 6.731, 12.928], [9.384, 7.271, 14.346], [9.798, 5.519, 23.761], [1.88, 4.823, 18.332], [1.05, 8.102, 22.661], [2.801, 4.265, 22.182], [2.889, 2.445, 18.873], [9.185, 9.726, 15.489], [5.702, 7.764, 13.211], [7.441, 4.506, 13.328], [4.531, 1.4, 14.521], [6.24, 1.593, 14.139], [9.48, 3.106, 18.553], [9.593, 6.759, 11.272], [4.405, 0.916, 17.146], [0.814, 1.823, 18.926], [8.041, 1.999, 19.13], [6.623, 8.501, 14.978], [6.533, 3.048, 18.561], [6.748, 0.784, 19.47], [3.066, 8.0, 16.512], [6.912, 0.76, 15.526], [8.977, 4.688, 14.242], [9.737, 7.028, 17.665], [1.654, 0.311, 14.767], [3.425, 6.306, 16.376], [4.053, 9.101, 15.605], [8.314, 8.246, 15.342], [5.099, 9.338, 12.024], [1.313, 8.322, 12.256]]}, "run_times": ["melt and quench of 2 cells with the learned potential PET-MAD, 64 runs (168 atoms): 2,061 to 5,232 s each on 4 vCPUs (AMD EPYC, Intel Xeon).", "r²SCAN relaxation, 128 runs (168 atoms): 105 to 713 s each on 16 vCPUs (AMD EPYC, Intel Xeon).", "HSE06 single point, 3 runs (168 atoms): 410 to 518 s each on 16 vCPUs (AMD EPYC)."]}